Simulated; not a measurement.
{"formula": "WP5O15", "space_group": "P2_1/m", "property": "magnetic ground state among collinear orders", "method": {"name": "r²SCAN+U+rVV10 (U = 3 eV on W)", "program": "dft", "known_error": "On oxides and halides with a U in our tests, it told rightly whether a magnet has a net moment or is an antiferromagnet in 158 of 184, missed measured ordered moments by 0.3 μB on average, and gave an order to 10 of 11 that really have none. Its competing phases and elements may have used any of our builds. Put on one zero, their energies agreed within 0.13 meV per atom in nine of ten, but about one magnetic run in fifty ended in another state."}, "notes": ["The moments are spins alone, and a site's is that within a sphere whose radius is about 0.4 of its atom's shortest bond. That holds only a third to three quarters of a 4d or 5d ion's spin.", "The values with spin–orbit coupling rest on a further run, with no atom moved and the spins started along c. All the others leave it out.", "The magnetic orders were compared without spin–orbit coupling, which is strong on W, and can change which is lowest.", "A U can give moments to a compound with one d electron that really has none, as it does the metal SrVO₃, and VO₂, whose ions really pair."], "caution": "Some of these results are doubtful; see the notes after them.", "values": {"magnetic_order": "antiferromagnetic", "kind_of_order_is_decided_in_this_method": true, "net_moment_μB_per_formula_unit": 0.0, "site_moments_μB": {"W": [0.43, -0.43]}, "with_spin_orbit": {"sizes_of_spin_moments_μB": {"W": 0.42}}, "without_it_on_the_same_k_points": {"sizes_of_spin_moments_μB": {"W": 0.43}}, "list_of_orders": [{"order": "the ground state's order (spins opposed in all of the W–W pairs at 5.19 Å, all at 6.88 Å and none at 8.35 Å)", "energy_meV_per_magnetic_atom": -2.0}, {"order": "spins opposed in all of the W–W pairs at 5.19 Å, all at 6.88 Å and all at 8.35 Å", "energy_meV_per_magnetic_atom": -2.0}, {"order": "spins opposed in all of the W–W pairs at 5.19 Å, half at 6.88 Å and none at 8.35 Å", "energy_meV_per_magnetic_atom": -1.9}, {"order": "spins opposed in all of the W–W pairs at 5.19 Å, half at 6.88 Å and all at 8.35 Å", "energy_meV_per_magnetic_atom": -1.9}, {"order": "parallel spins", "energy_meV_per_magnetic_atom": 0}]}, "structure": {"cell": {"a": 5.19, "b": 13.76, "c": 8.347, "beta": 103.51}, "sites": [["W", "2a", 0, 0, 0], ["P", "2e", 0.0508, 0.25, 0.4564], ["P", "4f", 0.1559, 0.0812, 0.66], ["P", "4f", 0.4954, 0.1432, 0.9838], ["O", "2e", 0.3403, 0.25, 0.4842], ["O", "2e", 0.4509, 0.25, 0.0382], ["O", "2e", 0.8547, 0.25, 0.2995], ["O", "4f", 0.002, 0.5348, 0.2159], ["O", "4f", 0.0322, 0.6615, 0.4248], ["O", "4f", 0.2124, 0.6207, 0.9797], ["O", "4f", 0.2821, 0.0116, 0.5737], ["O", "4f", 0.3387, 0.0765, 0.0696], ["O", "4f", 0.381, 0.1424, 0.7955]], "relaxed_in": "r²SCAN+U+rVV10 (U = 3 eV on W)", "starting_structure": "a calculated one from the Alexandria database"}, "ground_state": {"method": "r²SCAN+U+rVV10", "program": "dft", "energy_above_hull_meV_per_atom": 100}, "notes_on_the_results": {"notes": ["By their coarse meshes of k-points, the list's energies can be several meV off.", "Spins are opposed in all of the W–W pairs at 5.19 Å and in all at 6.88 Å. The spins form alternating (120) layers, 4.1 Å apart.", "This is the lowest state found from 13 collinear starts. The list's distances and energies, per W, are from rougher runs with fewer k-points, on the structure relaxed from parallel spins. With the full k-points, and relaxed only where that promised a gain, this state lies 2.0 meV per W below parallel spins. Relaxing this order promised next to no gain, so its structure is the one to which the parallel start relaxed. The list leaves out further states, from −1.8 up.", "The electrons with a U may settle in several states, and this is the lowest that a search found in this cell.", "The gap in r²SCAN+U+rVV10 may be too narrow, but a U on Mo or W can also open a gap in a crystal that is really a metal."]}}